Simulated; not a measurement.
{"formula": "HfZrC2", "space_group": "P4/mmm", "property": "phonon-limited electrical resistivity", "method": {"name": "Harmonic phonons and their coupling to the electrons by linear response in PBEsol, with spin–orbit coupling, and then the Boltzmann equation, whose result our own script scales to the converged plasma energy", "program": "dft", "known_error": "In our tests on 16 heavy metals it gave 0.6 to 1.3 times the measured resistivities, and typically 0.85 times."}, "notes": ["Hf and Zr are ordered here on sites with like surroundings, over which a real sample may mix them at random. The resistivity is the ordered model's. Scattering by disorder is left out, and can far outweigh the phonons', so the disordered alloy's may be many times higher.", "The mesh of phonons stands for a supercell 13 Å wide. The electrons' smearing of 0.4 eV, with which the phonons were calculated, can hide a weak charge-density wave. For the sums over the Fermi surface, the phonons and their coupling were interpolated onto a much denser mesh.", "The resistivity that is given without an axis is the inverse of the conductivity's mean over directions, the mean free path is a mean too, and the plasma energy a root mean square.", "In our tests on 19 superconductors, which were without spin–orbit coupling, λ in PBEsol missed the value inferred from experiment by a factor of 1.4 on average.", "It's in PBEsol since we don't run r²SCAN's linear response with spin–orbit coupling."], "caution": "Some of these results are doubtful; see the notes after them.", "values": {"resistivity_300K_microohm_cm": 16, "resistivity_by_axis_300K_microohm_cm": {"a": 16, "c": 16}, "resistivity_rise_300K_percent_per_K": 0.52, "resistivity_77K_microohm_cm": 0.99, "resistivity_of_8nm_wire_along_best_of_three_axes_300K_microohm_cm": 46, "current_weighted_mean_free_path_300K_nm": 24, "drude_lifetime_300K_fs": 31, "electronic_thermal_conductivity_by_wiedemann_franz_300K_W_per_m_K": 46, "plasma_energy_eV": 3.1, "plasma_energy_by_axis_eV": {"a": 3.1, "c": 3.1}, "root_mean_square_fermi_speed_1e6_m_per_s": 0.61, "states_of_both_spins_at_fermi_level_per_eV_per_atom": 0.13, "electron_phonon_coupling_lambda": 0.16, "transport_electron_phonon_coupling": 0.19, "phonon_energy_below_which_half_of_the_transport_coupling_lies_meV": 58, "phonon_energy_below_which_half_of_the_resistivity_at_77K_lies_meV": 18}, "structure": {"cell": {"a": 3.306, "c": 4.676}, "sites": [["Hf", "1a", 0, 0, 0], ["Zr", "1d", 0.5, 0.5, 0.5], ["C", "1b", 0, 0, 0.5], ["C", "1c", 0.5, 0.5, 0]], "relaxed_in": "r²SCAN", "starting_structure": "a calculated one from the Materials Project"}, "ground_state": {"method": "r²SCAN", "program": "dft", "energy_above_hull_meV_per_atom": 5, "magnetic_order": "none"}, "notes_on_the_results": {"notes": ["The values aren't for the structure given, but for the one to which it relaxes again in PBEsol without spin–orbit coupling, where its volume is 2.4% smaller.", "In μΩ cm, the resistivity is 1207 times the transport coupling, λ_tr, over the square of the plasma energy in eV, times 0.74 for how fully 300 K excites the phonons, and times 0.95 for the rest: the current favours the states that scatter least, and the bands change within kT of the Fermi level. The rise with temperature and the value at 77 K are by Ziman's formula, which at 77 K lay 10 to 80% above the full Boltzmann equation in our tests.", "The wire is a square one along c, the best of three directions at right angles, whose walls scatter every electron diffusely. Wires in other directions may differ: in our two tests on cubic metals, they gave up to 7% more in NiAl, and about twice as much in ReO₃.", "The mean free path isn't scaled to the converged plasma energy, and its convergence with the mesh for the Fermi surface wasn't checked. With an eighth of the points on the mesh for the Fermi surface, the resistivity comes out 1% higher, and the wire's differs by 2%. The full mesh's density of states is within 3% of the converged one. The phonons' own mesh wasn't refined."]}, "run_times": {"this_property": ["PBEsol single point (4 atoms, 245 k-points): 2 s on 4 vCPUs (AMD EPYC 9R45).", "PBEsol relaxation, 2 runs (4 atoms): 6 s (720 k-points, 5 steps) and 22 s (3,920 k-points, 4 steps) on 4 vCPUs.", "PBEsol+SOC DFPT electron–phonon coupling with its ground state, Boltzmann resistivity and Eliashberg equations (4 atoms, 864 k-points, 32-point q-mesh, 10,976-point fine k- and q-mesh): 11 min on 60 vCPUs (Intel Xeon).", "Together these used 12 vCPU-hours."]}}